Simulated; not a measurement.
{"formula": "Y3Ni3Si", "space_group": "C2/m", "property": "plasma frequency and Fermi velocity", "method": {"name": "r²SCAN", "program": "The DFT code and BoltzTraP2 26.3.1", "known_error": "In our tests on 28 metals, its plasma frequencies missed the measured ones by 13% in the median and were mostly too high, most of all in the magnets Fe and FeSn, at 1.7 and 2.6 times the measured."}, "notes": ["BoltzTraP2 interpolated the bands from 614 irreducible k-points. The sums over the Fermi surface are at 300 K, without spin–orbit coupling. The plasma frequency is Drude's, unscreened. All electrons are taken to have one mean free path λ, which isn't calculated. Correlations that make electrons heavier are left out."], "structure": {"cell": {"a": 10.236, "b": 3.916, "c": 14.064, "beta": 108.53}, "sites": [["Y", "4i", 0.0211, 0, 0.3851], ["Y", "4i", 0.105, 0, 0.9231], ["Y", "4i", 0.2417, 0, 0.2268], ["Ni", "4i", 0.3186, 0, 0.4654], ["Ni", "4i", 0.3993, 0, 0.9242], ["Ni", "4i", 0.4564, 0, 0.7657], ["Si", "4i", 0.2633, 0, 0.6133]], "relaxed_in": "r²SCAN", "starting_structure": "a calculated one from the Alexandria database"}, "values": {"plasma_frequency_eV": 2.91, "rms_fermi_velocity_1e5_m_per_s": 2.87, "resistivity_times_mean_free_path_1e-16_ohm_m2": 17.9, "lowest_plasma_frequency_eV": 1.95, "highest_plasma_frequency_eV": 3.66, "resistivity_times_mean_free_path_along_best_axis_1e-16_ohm_m2": 10.9, "resistivity_times_mean_free_path_along_worst_axis_1e-16_ohm_m2": 35.4}, "ground_state": {"method": "r²SCAN", "program": "dft", "energy_above_hull_meV_per_atom": 29, "magnetic_order": "none"}, "notes_on_the_results": {"notes": ["The plasma frequency is 3.66 eV along b, 2.87 along [101] and 1.95 at 19° from [10−1], with a root mean square of 2.91. On their own k-mesh, these sums have 0.75 states per eV and atom at the Fermi level.", "The resistivity times λ is 10.9 × 10⁻¹⁶ Ω m² along b, 21.0 at 4° from [101] and 35.4 at 15° from [10−1], with a harmonic mean of 17.9."]}, "run_times": {"this_property": ["r²SCAN single point with band energies, 5 runs (14 atoms, 200 k-points): from 17 s (bands at 82 k-points) to 41 s (bands at 614 k-points) on 16 vCPUs (AMD EPYC), summing to 2.5 min.", "BoltzTraP2, band interpolation and Boltzmann transport, 3 runs (14 atoms, 10 bands): from 3 s (82 irreducible k-points) to 4 s (614 irreducible k-points) on 4 vCPUs (Intel Xeon), summing to 10 s.", "Together these used 40 vCPU-minutes."]}}